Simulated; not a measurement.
{"material": "amorphous SiO₂/largely crystalline HfO₂ with an oxide layer of U", "family": "dipole layers between amorphous silica and largely crystalline hafnia", "design": {"dopant": "U", "codopant": null, "share": 50}, "added_cations_1e14_per_cm2": {"U": 7.26}, "method": "Learned potentials made this structure. NEP89 quenched the two films, and PET-MAD relaxed them, and then, with every mass set to 25 u, melted the middle of the stack at 5000 K, held it at 3200 K for 4.5 ps, cooled it to 1400 K in 9 ps and then to 100 K, and relaxed it. r²SCAN at 500 eV (PAW, Γ point, dipole correction) then relaxed it for up to 12 steps, towards 0.12 eV/Å. Atoms tagged 0 stayed where the potentials put them, and those tagged 2 moved as one body. The undoped stacks' and crystalline oxides' values were calculated beforehand in the DFT code, with the same PAW files. A threshold shift is the vacuum step of a blank, which is the same stack with a layer of HfO₂, less this stack's.", "check_against_measurements": "This method missed its check: for six elements, differences between mean shifts were 0.32 V off, where 0.25 was allowed and predicting no change gives 0.44. That supports a large change's direction, and not its size. The other quantities are unchecked. No measured shift was compared for U.", "limits": "There is no silicon channel, gate metal or fixed charge, and the layer was put at the interface by hand. The potentials have no explicit long-range electrostatics. PET-MAD's energies favour large dipoles more than r²SCAN's do, so it probably exaggerates differences between layers. The slab's free faces can set its gap. The melt's height is fixed by an assumed volume for each oxide, which the added thickness mostly repeats.", "note": "This is one small glass. Its step scatters from glass to glass by 0.6 to 1.2 V, depending on the layer, so only the mean of many is a prediction. A state's shares are as the DFT code divides it among the atoms, and another division would give other shares.", "zero_of_the_shifts": "The blank only adds HfO₂ to HfO₂, which should shift nothing, yet its vacuum step lies 0.26 ± 0.05 V from that of the stack with no layer, for an unknown cause. So the zero of these shifts is unsure by about that much, and those from the blank were mostly more negative than the measured ones.", "threshold_shift_of_all_cells_V": {"mean": -0.264, "standard_error": 0.067, "cells": 119, "mean_from_the_stack_with_no_layer": -0.005}, "r2SCAN": {"vacuum_step_hafnia_less_silica_eV": -0.118, "slab_gap_eV": 0.823, "highest_filled_state_shares": {"O": 0.95, "Si": 0.0, "Hf": 0.05, "U": 0.0}, "lowest_empty_state_shares": {"O": 0.08, "Si": 0.0, "Hf": 0.0, "U": 0.92}, "threshold_shift_V": -1.402, "largest_force_left_eV_per_angstrom": 0.782, "dopants": {"U": {"effective_coordination_number": 4.47, "oxygen_bond_angstrom": 2.002, "share_of_its_oxygens_on_Si": 0.26, "share_of_its_oxygens_on_Hf": 0.53}}, "Si_O_Si_bridges": 41, "oxygens_on_one_Si": 14, "O_O_bonds": 0}, "structure_from_the_learned_potentials": {"cell_angstrom": [10.5, 10.5, 31.0], "elements": "O Si O Si O O O Si O O Si Si O O Si Si O Si O Si O O O O O O Si O O Si Si O Si O O O O O O O O O Si O Si Si Si Si O O O O O O O O Si Si O O O O Si Si O O Si O O O O Si O O Hf O Hf O O O O O O O Hf Hf O Hf O O O O O O O O O O O Hf O Hf O O O Hf Hf O Hf O Hf O O O O Hf O O O O O Hf Hf Hf O Hf O Hf O O O O O Hf Hf O Hf Hf Hf O Hf O Hf O O U O O O U U O O O U O O O O O O U U O O O O O O O O U U O O O", "tags": "10011010111001110001011000111001110010000001100101111000100010110011111012112111111111122212211122222221211122212221212122211111222121122221112211111111111111111111111111111111", "positions_angstrom": [[7.394, 10.199, 11.011], [8.084, 5.656, 6.848], [2.458, 1.23, 8.045], [1.972, 7.667, 15.06], [4.006, 5.91, 10.088], [4.621, 7.228, 5.754], [2.51, 3.349, 10.079], [8.967, 0.831, 7.433], [9.065, 5.295, 16.113], [4.742, 3.837, 11.388], [3.468, 4.597, 10.833], [7.81, 8.662, 7.05], [7.625, 8.585, 8.683], [8.07, 6.629, 10.775], [1.524, 6.372, 12.286], [6.685, 9.305, 9.827], [8.011, 5.58, 8.477], [2.859, 3.557, 6.016], [8.404, 7.239, 6.522], [8.024, 4.712, 15.016], [5.014, 1.647, 7.491], [7.446, 1.088, 16.155], [0.127, 3.067, 12.349], [6.356, 9.006, 6.418], [0.539, 3.223, 8.213], [4.599, 8.04, 8.217], [5.212, 2.282, 11.39], [9.288, 4.5, 10.711], [9.204, 10.131, 21.285], [5.016, 5.669, 6.168], [3.93, 6.607, 8.643], [9.631, 9.349, 11.008], [1.221, 7.406, 9.45], [4.955, 8.977, 13.857], [9.648, 1.973, 6.484], [4.716, 5.544, 7.746], [2.005, 7.289, 13.494], [10.43, 6.488, 9.201], [6.643, 5.344, 6.084], [5.637, 10.237, 9.007], [2.336, 6.854, 8.401], [2.965, 3.714, 7.627], [6.07, 1.26, 8.638], [6.997, 8.19, 15.788], [6.884, 7.26, 11.632], [10.417, 3.417, 6.694], [4.815, 8.59, 6.688], [7.227, 2.479, 16.982], [9.85, 0.458, 8.727], [1.0, 0.724, 10.769], [7.242, 10.412, 13.615], [2.474, 5.104, 11.98], [1.658, 7.294, 10.986], [3.967, 4.629, 5.421], [7.546, 1.38, 7.991], [0.984, 8.976, 9.293], [8.476, 9.642, 12.214], [3.644, 0.997, 6.903], [3.87, 9.921, 6.472], [9.304, 4.615, 6.464], [6.198, 2.058, 12.63], [1.226, 3.705, 5.712], [9.004, 5.803, 9.756], [9.733, 4.413, 12.305], [8.76, 9.914, 6.645], [3.258, 1.998, 5.656], [0.053, 10.126, 9.944], [3.98, 1.721, 19.591], [5.955, 2.161, 9.951], [0.046, 5.802, 12.564], [1.746, 10.364, 21.112], [2.073, 2.758, 8.579], [5.244, 5.056, 21.574], [3.466, 9.024, 23.758], [9.927, 0.975, 18.004], [10.344, 2.145, 19.638], [1.713, 7.91, 24.043], [4.414, 1.863, 14.808], [2.952, 1.582, 16.904], [2.851, 3.041, 13.272], [5.947, 9.73, 18.6], [0.346, 1.594, 16.317], [1.509, 1.156, 14.056], [3.464, 7.269, 19.913], [3.442, 1.081, 21.475], [3.447, 6.051, 21.532], [3.901, 4.533, 19.408], [10.464, 10.497, 25.146], [8.712, 4.094, 25.572], [5.211, 4.094, 25.579], [6.981, 2.353, 20.309], [8.715, 1.288, 25.521], [1.716, 9.348, 25.57], [5.17, 7.52, 21.921], [8.861, 5.096, 21.412], [1.761, 7.691, 21.868], [10.463, 9.024, 23.757], [8.712, 9.346, 25.572], [5.213, 6.537, 25.522], [3.465, 5.244, 25.148], [10.46, 1.247, 23.561], [3.466, 10.493, 25.149], [1.71, 6.538, 25.515], [9.084, 2.533, 21.852], [1.709, 1.29, 25.518], [0.135, 1.242, 21.455], [0.061, 6.217, 21.539], [3.913, 1.298, 11.559], [6.964, 10.495, 25.148], [3.466, 3.774, 23.757], [8.712, 2.659, 24.046], [8.71, 7.58, 21.889], [6.96, 3.775, 23.758], [3.465, 1.247, 23.566], [5.214, 9.345, 25.575], [4.448, 0.537, 17.972], [6.958, 6.498, 23.566], [8.261, 0.086, 18.721], [6.961, 9.026, 23.756], [1.752, 2.313, 21.957], [10.463, 6.496, 23.562], [8.712, 7.91, 24.046], [6.962, 5.243, 25.15], [1.769, 8.706, 19.905], [1.627, 7.243, 18.091], [0.126, 10.454, 14.98], [4.854, 2.523, 21.887], [5.025, 8.63, 20.111], [1.716, 4.096, 25.572], [3.465, 6.497, 23.564], [5.217, 1.288, 25.524], [5.341, 10.313, 16.229], [8.715, 6.535, 25.516], [7.33, 9.721, 17.028], [6.992, 6.219, 21.431], [10.464, 3.772, 23.757], [5.213, 7.907, 24.047], [1.715, 2.658, 24.044], [10.464, 5.244, 25.145], [5.037, 6.547, 17.655], [8.707, 3.493, 20.098], [0.664, 6.898, 15.743], [5.212, 2.657, 24.049], [6.962, 1.249, 23.564], [9.584, 10.139, 13.33], [1.91, 1.931, 12.158], [5.85, 6.476, 12.575], [4.686, 10.067, 21.323], [1.62, 9.21, 15.272], [10.394, 6.24, 17.482], [5.719, 7.406, 14.496], [1.652, 4.792, 17.44], [3.777, 4.265, 16.25], [5.818, 2.343, 17.794], [5.824, 0.838, 14.326], [8.61, 4.391, 13.518], [8.647, 7.986, 18.168], [1.684, 5.13, 21.348], [7.222, 3.465, 15.678], [0.27, 9.889, 18.99], [7.014, 4.801, 19.764], [2.191, 2.851, 15.712], [8.807, 8.876, 19.908], [5.947, 8.11, 10.62], [8.493, 2.706, 17.968], [3.353, 9.604, 18.878], [6.882, 7.72, 20.087], [9.819, 5.116, 18.91], [1.154, 4.059, 14.908], [9.377, 9.957, 16.466], [3.394, 7.141, 15.64], [3.376, 5.8, 17.555], [5.414, 3.401, 20.001], [6.766, 5.773, 14.877], [7.742, 8.203, 12.68], [0.022, 7.502, 19.977]]}, "structure_after_r2SCAN": {"cell_angstrom": [10.5, 10.5, 31.0], "elements": "O Si O Si O O O Si O O Si Si O O Si Si O Si O Si O O O O O O Si O O Si Si O Si O O O O O O O O O Si O Si Si Si Si O O O O O O O O Si Si O O O O Si Si O O Si O O O O Si O O Hf O Hf O O O O O O O Hf Hf O Hf O O O O O O O O O O O Hf O Hf O O O Hf Hf O Hf O Hf O O O O Hf O O O O O Hf Hf Hf O Hf O Hf O O O O O Hf Hf O Hf Hf Hf O Hf O Hf O O U O O O U U O O O U O O O O O O U U O O O O O O O O U U O O O", "tags": "10011010111001110001011000111001110010000001100101111000100010110011111012112111111111122212211122222221211122212221212122211111222121122221112211111111111111111111111111111111", "positions_angstrom": [[7.527, 10.292, 10.867], [8.084, 5.656, 6.848], [2.458, 1.23, 8.045], [1.816, 7.38, 15.034], [4.035, 5.892, 10.091], [4.621, 7.228, 5.754], [2.626, 3.286, 10.039], [8.967, 0.831, 7.433], [8.845, 5.076, 15.995], [4.731, 3.822, 11.499], [3.51, 4.548, 10.789], [7.81, 8.662, 7.05], [7.625, 8.585, 8.683], [8.128, 6.62, 10.749], [1.458, 6.219, 12.233], [6.708, 9.322, 9.823], [8.011, 5.58, 8.477], [2.859, 3.557, 6.016], [8.404, 7.239, 6.522], [7.835, 4.406, 14.93], [5.014, 1.647, 7.491], [7.249, 0.623, 15.924], [0.08, 3.0, 12.327], [6.356, 9.006, 6.418], [0.539, 3.223, 8.213], [4.599, 8.04, 8.217], [5.269, 2.275, 11.455], [9.255, 4.427, 10.655], [9.318, 9.523, 21.085], [5.016, 5.669, 6.168], [3.93, 6.607, 8.643], [9.904, 9.593, 11.122], [1.216, 7.406, 9.46], [4.587, 8.327, 13.865], [9.648, 1.973, 6.484], [4.716, 5.544, 7.746], [2.065, 6.911, 13.516], [10.43, 6.488, 9.201], [6.643, 5.344, 6.084], [5.637, 10.237, 9.007], [2.336, 6.854, 8.401], [2.965, 3.714, 7.627], [6.07, 1.26, 8.638], [6.824, 7.76, 15.536], [7.116, 7.367, 11.728], [10.417, 3.417, 6.694], [4.815, 8.59, 6.688], [7.198, 1.989, 16.816], [9.85, 0.458, 8.727], [1.197, 0.884, 10.575], [6.633, 9.933, 13.459], [2.364, 4.944, 11.829], [1.624, 7.246, 11.013], [3.967, 4.629, 5.421], [7.546, 1.38, 7.991], [0.984, 8.976, 9.293], [8.579, 9.807, 12.066], [3.644, 0.997, 6.903], [3.87, 9.921, 6.472], [9.304, 4.615, 6.464], [6.252, 1.967, 12.669], [1.226, 3.705, 5.712], [9.016, 5.772, 9.742], [9.63, 4.318, 12.262], [8.76, 9.914, 6.645], [3.258, 1.998, 5.656], [0.2, 10.242, 9.898], [3.966, 1.234, 19.458], [5.892, 2.162, 9.958], [-0.024, 5.69, 12.536], [1.804, 9.763, 20.952], [2.073, 2.758, 8.579], [5.341, 4.399, 21.492], [3.568, 8.382, 23.566], [9.901, 0.392, 17.875], [10.374, 1.566, 19.462], [1.815, 7.268, 23.851], [4.384, 1.824, 14.873], [2.91, 1.363, 16.919], [2.725, 3.064, 13.428], [5.901, 9.268, 18.328], [0.34, 1.201, 16.234], [1.52, 0.952, 13.875], [3.464, 6.72, 19.707], [3.507, 0.451, 21.308], [3.538, 5.423, 21.318], [3.951, 4.163, 19.355], [10.566, 9.855, 24.954], [8.814, 3.453, 25.38], [5.313, 3.452, 25.387], [7.033, 1.759, 20.117], [8.817, 0.647, 25.329], [1.818, 8.707, 25.378], [5.259, 6.885, 21.633], [8.942, 4.496, 21.216], [1.819, 7.064, 21.662], [10.565, 8.383, 23.564], [8.814, 8.705, 25.38], [5.315, 5.895, 25.33], [3.567, 4.602, 24.956], [10.562, 0.605, 23.369], [3.568, 9.852, 24.956], [1.812, 5.896, 25.323], [9.152, 1.914, 21.674], [1.811, 0.648, 25.326], [0.209, 0.648, 21.284], [0.156, 5.58, 21.366], [3.965, 1.303, 11.738], [7.066, 9.853, 24.956], [3.568, 3.133, 23.565], [8.814, 2.017, 23.854], [8.772, 6.987, 21.665], [7.062, 3.134, 23.566], [3.567, 0.606, 23.374], [5.316, 8.704, 25.383], [4.36, 0.057, 17.813], [7.06, 5.856, 23.374], [8.259, -0.588, 18.535], [7.063, 8.384, 23.564], [1.841, 1.701, 21.756], [10.565, 5.855, 23.37], [8.814, 7.268, 23.854], [7.064, 4.602, 24.958], [1.799, 8.136, 19.746], [1.63, 6.81, 17.908], [-0.002, 10.315, 14.796], [4.964, 1.872, 21.698], [5.086, 8.031, 19.801], [1.818, 3.454, 25.38], [3.567, 5.856, 23.372], [5.319, 0.646, 25.332], [5.091, 9.926, 16.009], [8.817, 5.894, 25.324], [7.244, 9.27, 16.754], [7.055, 5.63, 21.247], [10.566, 3.131, 23.565], [5.315, 7.266, 23.855], [1.817, 2.017, 23.852], [10.566, 4.602, 24.953], [5.027, 6.343, 17.552], [8.739, 2.876, 19.942], [0.522, 6.544, 15.626], [5.314, 2.015, 23.856], [7.064, 0.608, 23.372], [9.194, 10.691, 13.297], [1.918, 2.002, 12.166], [6.22, 6.48, 12.708], [4.746, 9.44, 21.025], [1.383, 8.911, 15.03], [10.316, 5.75, 17.353], [5.318, 6.851, 14.598], [1.648, 4.326, 17.483], [3.686, 4.166, 16.11], [5.798, 1.921, 17.655], [5.511, 0.59, 14.194], [8.464, 4.28, 13.42], [8.801, 7.33, 17.92], [1.767, 4.511, 21.144], [7.314, 3.017, 15.562], [0.288, 9.31, 18.818], [7.038, 4.224, 19.606], [2.089, 2.647, 15.808], [8.868, 8.247, 19.738], [6.067, 8.182, 10.765], [8.482, 2.07, 17.8], [3.319, 9.064, 18.66], [6.976, 7.16, 19.837], [9.744, 4.498, 18.653], [0.847, 3.714, 15.079], [9.279, 9.596, 16.216], [3.194, 6.905, 15.747], [3.358, 5.495, 17.604], [5.445, 2.84, 19.89], [6.39, 5.222, 14.948], [8.167, 8.293, 12.539], [0.063, 6.846, 19.759]]}, "run_times": ["melt and quench of 2 cells with the learned potential PET-MAD, 64 runs (176 atoms): 2,322 to 5,152 s each on 4 vCPUs (AMD EPYC, Intel Xeon).", "r²SCAN relaxation, 127 runs (176 atoms): 468 to 9,899 s each on 16 vCPUs (AMD EPYC, Intel Xeon).", "HSE06 single point, 4 runs (176 atoms): 691 to 1,403 s each on 16 vCPUs (AMD EPYC, Intel Xeon)."]}